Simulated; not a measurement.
{"formula": "Fe2(OH)3Cl", "space_group": "C2/m", "property": "Bader charges", "method": {"name": "r²SCAN+U (U = 2.5 eV on Fe), with Bader's analysis of the density", "program": "our DFT code", "known_error": "In our tests on over 100 crystals, our DFT code's and VASP's mean charges of an element differed by 0.01 e in the median, and by about 0.3 e at most, in perchlorates, where our DFT code's match a calculation with all the electrons."}, "notes": ["A Bader charge is not an oxidation state: in a salt it's usually smaller, and in an alloy it also counts how the atoms share the space.", "Our own script averages the atoms' charges, and gives any maximum of the density on a bond between two like atoms of a non-metal or metalloid to those atoms.", "The remaining notes are on the crystal's structure and ground state.", "In our tests on oxides, the gap in r²SCAN with a U missed measured ones by 0.5 eV on average, and was about as often too wide as too narrow.", "r²SCAN+U can choose the wrong magnetic order, or give one to a crystal that really has none.", "With a U, an order of the d orbitals can distort a crystal far more than it really does."], "values": {"mean_charges_e": {"Fe": 1.48, "O": -1.32, "H": 0.58, "Cl": -0.75}, "mean_basin_volumes_Å3": {"Fe": 10.3, "O": 15.2, "H": 2.6, "Cl": 28.1}}, "structure": {"cell": {"a": 10.452, "b": 7.084, "c": 6.349, "beta": 119.04}, "sites": [["Fe", "2a", 0, 0, 0], ["Fe", "2c", 0, 0, 0.5], ["Fe", "4e", 0.25, 0.25, 0], ["O", "4i", 0.2275, 0, 0.1694], ["O", "8j", 0.0328, 0.1988, 0.7652], ["H", "4i", 0.2683, 0, 0.3423], ["H", "8j", 0.0342, 0.3035, 0.2747], ["Cl", "4i", 0.2888, 0, 0.7265]], "relaxed_in": "r²SCAN+U (U = 2.5 eV on Fe)", "starting_structure": "a calculated one from the Materials Cloud three-dimensional crystals database, as copied in the data set Massive Atomic Diversity"}, "ground_state": {"method": "r²SCAN+U", "program": "our DFT code", "energy_above_hull_meV_per_atom": 0, "magnetic_order": "ferrimagnetic"}, "notes_on_the_results": {"notes": ["The remaining notes are on the crystal's structure and ground state.", "The crystal's relaxation began in space group R-3m with 18 atoms in the primitive cell, and didn't keep that symmetry.", "Its opposed Fe moments are equal, as in an antiferromagnet, and it counts as ferrimagnetic only because no symmetry relates their sites."]}, "run_times": {"this_property": ["Our DFT code, r²SCAN+U single point with Bader charges (18 atoms, 192 k-points, spin-polarised): 23 s on 16 vCPUs (AMD EPYC)."]}}